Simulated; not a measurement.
{"formula": "CsRbAsH", "space_group": "Cm", "property": "spin–orbit splittings at the band edges", "method": {"name": "r²SCAN with spin–orbit coupling", "program": "dft", "known_error": "In our tests on 11 semiconductors with no atom heavier than tellurium, r²SCAN's split-off energies were typically 5% under the measured ones (in Carrier and Wei, arXiv:cond-mat/0403409), while its gaps are usually too narrow, and its spin splittings have had only one test against measurement (Sakano et al., arXiv:1205.3005)."}, "notes": ["The bands, and so the gap, were made self-consistent with spin–orbit coupling, with no atom moved.", "Coordinates of k are in the reciprocal axes of the conventional cell.", "The remaining notes are on the crystal's structure and ground state.", "The gap in r²SCAN+rVV10 is typically 20 to 30% too narrow, by our tests."], "caution": "The crystal's structure or ground state is in some doubt; see the notes after the results.", "values": {"r²SCAN_gap_without_the_coupling_eV": 1.46, "r²SCAN_gap_with_the_coupling_eV": 1.46, "valence_top_at": "zone-boundary point k = (1, 0, 0)", "conduction_bottom_at": "Γ", "valence_spin_splitting_meV": 0, "valence_spin_splitting_coefficient_α_eV_Å": 0.11, "conduction_spin_splitting_meV": 0, "conduction_spin_splitting_coefficient_α_eV_Å": 0.08}, "structure": {"cell": {"a": 11.804, "b": 5.053, "c": 4.415, "beta": 110.53}, "sites": [["Cs", "2a", 0, 0, 0], ["Rb", "2a", 0.3092, 0, 0.3129], ["As", "2a", 0.657, 0, 0.6465], ["H", "2a", 0.6693, 0, 1.0067]], "relaxed_in": "r²SCAN+rVV10", "starting_structure": "a calculated one from the Alexandria database"}, "ground_state": {"method": "r²SCAN+rVV10", "program": "dft", "energy_above_hull_meV_per_atom": 39, "magnetic_order": "none"}, "notes_on_the_results": {"notes": ["Without the coupling, neither edge is a threefold level that lies clear of the other bands, so no split-off energy is given.", "Spins at the valence edge: the band's two branches lie within 1 meV of each other. Near the zone-boundary point k = (1, 0, 0) they part by 2αk, with a linear coefficient α of 0.11 eV Å along [0 1 0] and next to nothing across it. The spins keep mostly to one axis, roughly along [1 0 3]. Their component along it makes up 100% of their squared length, with each direction of k weighted by its splitting squared. Rashba's pattern makes up 48% of the spins' squared length, with the same weights.", "Spins at the conduction edge: the band's two branches lie within 1 meV of each other. Near Γ they part by 2αk, with a linear coefficient α of 0.08 eV Å along [0 1 0], under 0.05 along [1 0 3], and next to nothing at right angles to both. The spins circle round the point at right angles to k, in Rashba's pattern. Their component along any one axis makes up at most 78% of their squared length, with each direction of k weighted by its splitting squared. Rashba's pattern makes up 90% of the spins' squared length, with the same weights.", "The remaining notes are on the crystal's structure and ground state.", "The crystal's relaxation moved far from the starting structure.", "The crystal's strongest bonds, judged by their lengths, formed layers before its relaxation, and now form a three-dimensional network."]}, "run_times": {"this_property": ["r²SCAN single point, 2 runs (4 atoms): 10 s (75 k-points) and 16 s (336 k-points) on 4 vCPUs (Intel Xeon).", "r²SCAN single point with band energies, 2 runs (4 atoms, 75 k-points): 9 s (bands at 10 k-points) and 20 s (bands at 141 k-points) on 4 vCPUs (Intel Xeon).", "r²SCAN+SOC single point with band energies (4 atoms, 75 k-points, with a search for the band edges over many further k-points): 18 s on 16 vCPUs (Intel Xeon).", "Together these used 8.5 vCPU-minutes."]}}